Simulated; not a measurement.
{"title": "Bi dissolved in hexagonal NbN", "series": ["Bi in conducting nitrides, on a metal's site", "Bi in conducting nitrides, on a non-metal's site", "Guests in hexagonal NbN, on the N site", "Guests in hexagonal NbN, on the Nb site"], "method": "Plane-wave PAW DFT in our DFT code, in a neutral periodic cell of the ideal crystal, of fixed size, at 0 K, with no zero-point energy or spin–orbit coupling. The learned potential PET-OMat-S 1.0 proposed starting structures, and gives none of the values. r²SCAN relaxed them with quicker settings: a 2×2×2 k-mesh, a smearing of 0.2 eV, coarser grids, larger cores for a host's late metals, and plane waves that fade out around 390 eV. r²SCAN's energies are single points at those structures, on a 6×6×6 mesh (interpolated from a coarser one) with that cutoff at 510 eV and a search for lower electronic and magnetic states, and are extrapolated from a smearing of 0.1 eV to none. PBEsol, RPBE and optB86b-vdW gave single points on the coarse mesh, with spin only where r²SCAN has moments and with those structures stretched to each one's own lattice, and take r²SCAN's correction for the mesh.", "definitions": "A solution energy is that of putting one guest atom in the crystal, and is positive where that costs energy. The guest comes from rhombohedral Bi. A removed host atom goes to a reservoir at either of two limits. Each is where the host meets that pure element (body-centred cubic Nb; N₂ gas) or, if that comes first, where the other element's vacancies cost nothing. Each method has its own limits, which are named as in r²SCAN. These are outer bounds, which ignore antisites, the host's other compounds and any that the guest would form. A relaxation volume is by how much the defect would swell the crystal at a fixed shape (which the bulk modulus also assumes), from the cell's pressure. The strain energy is roughly what that swelling would take off the solution energy, and hasn't been taken off. A route's highest saddle includes the making of any vacancy, and so is its activation energy in equilibrium, along its easiest direction. Routes and sites that aren't listed aren't compared, and may be lower.", "known_errors": "These solution energies haven't been checked against measurements. In compounds, activation energies were on average 51% off the measured ones, and 9 of 10 were too high. That misses our mark for the values. In tests, a final mesh 1.6 times as dense moved 9 solution energies by 0.03 eV on average (0.9% of their size, and 0.06 eV at most). Cells of twice the size moved 15 solution energies by 0.05 eV on average (1.4% of their size, and 0.19 eV at most). VASP in our DFT code's place moved 9 solution energies by 0.01 eV on average (0.3% of their size, and 0.03 eV at most).", "doubts": ["Some of these results are doubtful; see the notes after them."], "host": {"name": "hexagonal NbN", "structure": "WC type", "space_group": "P-6m2 (187)", "r²SCAN lattice constants, Å": [2.953, 2.953, 2.876], "r²SCAN bulk modulus, GPa": 332, "supercell": "128 sites, at least 11.5 Å from their images", "formation energy, eV per atom": {"r²SCAN": -1.33, "PBEsol": -1.33, "RPBE": -0.95, "optB86b-vdW": -1.34}, "r²SCAN mean Bader charges, e": {"Nb": 1.59, "N": -1.59}, "r²SCAN chemical potentials, in eV from the pure elements'": {"Nb-rich": {"Nb": 0.0, "N": -2.66}, "N-rich": {"Nb": -2.66, "N": 0.0}}}, "sites": {"on the Nb site": {"solution energy, eV": {"against pure Nb": {"r²SCAN": 6.96, "PBEsol": 6.55, "RPBE": 6.46, "optB86b-vdW": 6.59}, "Nb-rich": {"r²SCAN": 6.96, "PBEsol": 6.55, "RPBE": 6.46, "optB86b-vdW": 6.59}, "N-rich": {"r²SCAN": 4.3, "PBEsol": 3.89, "RPBE": 4.55, "optB86b-vdW": 3.92}}, "agreement": "r²SCAN, PBEsol, RPBE and optB86b-vdW put its value against pure Nb from 6.46 to 6.96 eV, a spread of 7% of r²SCAN's value.", "in r²SCAN": {"guest's nearest atoms' distances, Å": {"N": [2.42, 2.42, 2.42, 2.42, 2.42, 2.42], "Nb": [2.92, 2.92, 2.96, 2.96, 2.96, 2.96, 2.97, 2.97]}, "guest's Bader charge, e": 0.89, "guest's Bader volume, Å³": 16.3, "guest's moment, μB": 0.0, "relaxation volume, Å³": 8.6, "those distances in the perfect crystal, Å": {"N": [2.23, 2.23, 2.23, 2.23, 2.23, 2.23], "Nb": [2.88, 2.88]}, "guest's distance from the site, Å": 0.0, "largest move of a host atom, Å": 0.19, "strain energy of the fixed cell, eV": 0.05, "atoms around the guest (x y z from it, Å)": "N 0.00 1.83 -1.58; N 0.00 1.83 1.58; N 1.58 -0.92 -1.58; N 1.59 -0.92 1.58; N -1.59 -0.92 -1.58; N -1.59 -0.92 1.58; Nb 0.00 0.00 2.92; Nb 0.00 0.00 -2.92; Nb -1.48 2.57 0.00; Nb -2.96 0.00 0.00; Nb 2.96 0.00 0.00; Nb 1.48 -2.57 0.00; Nb 1.48 2.57 0.00; Nb -1.48 -2.57 0.00"}}, "on the N site": {"solution energy, eV": {"against pure N": {"r²SCAN": 12.79, "PBEsol": 12.52, "RPBE": 11.69, "optB86b-vdW": 12.49}, "Nb-rich": {"r²SCAN": 10.13, "PBEsol": 9.86, "RPBE": 9.78, "optB86b-vdW": 9.82}, "N-rich": {"r²SCAN": 12.79, "PBEsol": 12.52, "RPBE": 11.69, "optB86b-vdW": 12.49}}, "agreement": "r²SCAN, PBEsol, RPBE and optB86b-vdW put its value against pure N from 11.69 to 12.79 eV, a spread of 9% of r²SCAN's value.", "in r²SCAN": {"guest's nearest atoms' distances, Å": {"Nb": [2.48, 2.48, 2.48, 2.48, 2.48, 2.48], "N": [2.97, 2.97, 3.01, 3.01, 3.01, 3.01, 3.01, 3.01]}, "guest's Bader charge, e": -0.59, "guest's Bader volume, Å³": 18.2, "guest's moment, μB": 0.0, "relaxation volume, Å³": 24.3, "those distances in the perfect crystal, Å": {"Nb": [2.23, 2.23, 2.23, 2.23, 2.23, 2.23], "N": [2.88, 2.88]}, "guest's distance from the site, Å": 0.0, "largest move of a host atom, Å": 0.25, "strain energy of the fixed cell, eV": 0.44, "atoms around the guest (x y z from it, Å)": "Nb -1.66 0.96 1.58; Nb 1.66 0.96 1.58; Nb 0.00 -1.92 1.58; Nb -1.66 0.96 -1.58; Nb 0.00 -1.92 -1.58; Nb 1.66 0.96 -1.58; N 0.00 0.00 2.97; N 0.00 0.00 -2.97; N 3.01 0.02 0.00; N 1.48 -2.62 0.00; N -1.49 -2.62 0.00; N 1.53 2.60 0.00; N -3.01 0.02 0.00; N -1.53 2.60 0.00"}}}, "compared": {"Nb-rich": {"lowest of these sites": {"r²SCAN": "Nb site", "PBEsol": "Nb site", "RPBE": "Nb site", "optB86b-vdW": "Nb site"}, "each route's highest saddle over the guest on its lowest site, eV": {"by Nb vacancies": {"r²SCAN": 6.22, "PBEsol": 6.26, "RPBE": 5.44, "optB86b-vdW": 6.21}, "by N vacancies": {"r²SCAN": 8.83, "PBEsol": 8.52, "RPBE": 8.33, "optB86b-vdW": 8.48}}, "lowest of these routes": {"r²SCAN": "by Nb vacancies", "PBEsol": "by Nb vacancies", "RPBE": "by Nb vacancies", "optB86b-vdW": "by Nb vacancies"}}, "N-rich": {"lowest of these sites": {"r²SCAN": "Nb site", "PBEsol": "Nb site", "RPBE": "Nb site", "optB86b-vdW": "Nb site"}, "each route's highest saddle over the guest on its lowest site, eV": {"by Nb vacancies": {"r²SCAN": 3.56, "PBEsol": 3.6, "RPBE": 3.53, "optB86b-vdW": 3.54}, "by N vacancies": {"r²SCAN": 16.8, "PBEsol": 16.51, "RPBE": 14.06, "optB86b-vdW": 16.5}}, "lowest of these routes": {"r²SCAN": "by Nb vacancies", "PBEsol": "by Nb vacancies", "RPBE": "by Nb vacancies", "optB86b-vdW": "by Nb vacancies"}}}, "notes_on_the_results": {"doubts": ["The route by N vacancies has doubts, which its own record lists."]}, "run_times": ["r²SCAN relaxation of the perfect supercell, in our DFT code (128 atoms): 78 s on 16 vCPUs (AMD EPYC).", "r²SCAN single points at the full cutoff, on the fine mesh with a search for lower electronic states, and on the coarse mesh, in our DFT code (128 atoms): 542 s on 16 vCPUs (AMD EPYC).", "single points in PBEsol, RPBE, optB86b-vdW, in our DFT code (128 atoms): 111 s on 8 vCPUs (AMD EPYC).", "relaxations of a reference crystal or molecule in each functional, in our DFT code, 8 runs (1 to 6 atoms): 7 to 62 s each on 8 vCPUs (AMD EPYC).", "a search for single sites' forms with the learned potential PET-OMat-S 1.0, which only proposes structures, 2 runs (128 atoms): 48 to 49 s each on 4 vCPUs (Intel Xeon).", "r²SCAN relaxations of one site, in our DFT code, 2 runs (128 atoms): 75 to 121 s each on 8 vCPUs (AMD EPYC 9755).", "r²SCAN single points at the full cutoff, on the fine mesh with a search for lower electronic states, and on the coarse mesh, in our DFT code, 2 runs (128 atoms): 34 to 45 s each on one H100.", "single points in PBEsol, RPBE, optB86b-vdW, in our DFT code, 2 runs (128 atoms): 12 s each on one H100."]}